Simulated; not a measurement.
{"step": "N2H4* → 2 NH2*", "covered_by": "C6H6*, 2 in the cell, or 1.2 a nm²", "abbreviations": {"C6H6": "benzene, C6H6"}, "face": "Mo(321)", "about": "Part of a network of reactions for the thermal atomic layer deposition of Mo on itself. The slab was cut from the crystal at rev-vdW-DF2's lattice (a = 3.149 Å), and is 8.2 Å thick, with its lowest 45% of atoms held. It has narrow (110) terraces, between close-packed steps. In rev-vdW-DF2's tests of this slab with Cl, CO and an adatom, a finer k-mesh than the energies' moved an energy of adsorption by up to 0.02 eV (0.9%), a wider cell (where the site was the same) by 0.010 eV (0.5%), and more held layers by 0.007 eV (0.4%), where the percentages are of those energies' mean size.", "method": "Plane-wave PAW DFT in our DFT code. rev-vdW-DF2 made the structures and vibrations, from starts that learned potentials proposed, and r²SCAN+rVV10, optB88-vdW and RPBE are single points on those structures. optB88-vdW is close kin to rev-vdW-DF2, so their agreement shows little. RPBE has no dispersion, so it binds large fragments too weakly, to the slab and to each other. A star marks what is adsorbed. Energies are electronic, with no zero-point energy unless they say so. PET-MAD ran with D3 dispersion. The slab is Mo99, with its lowest 45 atoms held, in a cell of 1.67 nm² by 25 Å, with a dipole correction. Its k-mesh is 2×2 shifted for structures and 2×2 shifted for energies, which are extrapolated from a Gaussian smearing of 0.2 eV. Each energy had a search for lower electronic states. rev-vdW-DF2's also tested for a magnet, and the other methods have spin only where it found one. In a bond or a structure the slab's atoms are marked (s) and the layer's (l), and z is from the slab's highest atom under the layer alone. Atoms count as bonded within 1.22 times the sum of their covalent radii plus 0.1 Å, and hollows of different stacking aren't told apart. Wavenumbers are with the slab held still, so by the reduced mass the stretch of a bond to one of its atoms is too low, by up to about half where that atom is much the lighter. The layer is held still too, so the stretch of a heavy atom's bond to one of its light atoms can be several times too low. The layer's copies are spectators, and whatever the equation names is added to them. Every structure has that same count, which stay whole on the slab but are arranged anew, and its energy is taken against the layer alone, as its own search arranged it, which needn't be the lowest way. What is added can squeeze the spectators into the rest of a small cell, which can cost more than on a wide face at this coverage. Only a metal atom that is added, bare or in a complex, may bond to spectators, and not if one of its ligands is their like. Any other bond to one counts as another species, and so as another step. Whether such a layer would form, or last at a process's temperature, isn't tested here. Each reactant and product is at its lowest found, in a cell of its own with the whole layer.", "the_layer_alone_in_rev-vdW-DF2": {"copies_by_their_bonds": {"C to 1 Mo (×2); C to 2 Mo (×4)": 2}}, "search": "The learned potential PET-MAD began 18 scans and 40 guesses with the bonds half made, tried tops in 112 further arrangements of the spectators, and refined the lowest. DFT tried 2 of its lowest paths, and a lower one may exist. Moves between sites, of the spectators too, are taken to be faster than the step.", "known_errors": ["Against 15 barriers of small molecules on Ru, Rh, Ir and NiAl, derived from measurements (three are those of functionals that match molecular beams, one of them RPBE), the mean absolute error was 0.41 eV (46% of the mean size) in rev-vdW-DF2, 0.50 (55%) in r²SCAN+rVV10, 0.35 (39%) in optB88-vdW and 0.16 (18%) in RPBE. On average rev-vdW-DF2 put the 7 from the gas 0.56 eV (77%) too low, the 5 splittings on the surface 0.29 eV (31%) too low and the 3 recombinations 0.28 eV (22%) too high. In rev-vdW-DF2, 29 differences between them of over 0.2 eV (0.87 on average) were 58% off, and 86% had the right sign. So rev-vdW-DF2 missed our pass mark (0.2 eV and 25%, with differences under 50% off and 85% right in sign). RPBE met it. Trends between faces are barely tested. No measured case had a halogen, a precursor or a large ligand, or was on Mo or a silicide.", "That check is of clean faces. Among spectators only two values were checked, water's binding among O on Ru and CO's barrier to burning among O on Rh (with 0.44 of a layer, against the measured 0.5), and the mean absolute error was 0.18 eV (20% of the mean size) in rev-vdW-DF2, 0.33 (37%) in r²SCAN+rVV10, 0.18 (21%) in optB88-vdW and 0.27 (30%) in RPBE. These are too few for a pass.", "A lower arrangement may exist. A fragment that is no step's reactant has seldom had such a start.", "Of 161 random states and tops on covered faces, a search twice as long from another seed found one lower by over 0.1 eV for 29 (18%), by 1.12 eV at most, and only a higher one for 25. It found one for 1 of the 2 that had none.", "In 14 random cases with no spin in the narrower cells, VASP's r²SCAN+rVV10 gave the saddles' heights over their two ends within 0.008 eV of this program's on average (1.0% of their mean size), and 0.04 eV at worst."], "outcome": "In DFT a rough band between a minimum of the reactants and one of the products showed no saddle above both, so the top is the highest minimum on it.", "top_above_the_reactants_eV": {"covered": {"rev-vdW-DF2": 0.07, "r²SCAN+rVV10": 0.09, "optB88-vdW": 0.06, "RPBE": 0.09, "range": "0.03 eV, of values near zero (0.03 eV without RPBE)"}, "clean": {"rev-vdW-DF2": 0.15, "r²SCAN+rVV10": 0.21, "optB88-vdW": 0.12, "RPBE": 0.12}}, "top_above_the_free_molecule_eV": {"covered": {"rev-vdW-DF2": -1.68, "r²SCAN+rVV10": -1.79, "optB88-vdW": -1.69, "RPBE": -0.87, "range": "0.92 eV, 61% of their mean size (0.11 eV without RPBE)", "signs": "agree"}, "clean": {"rev-vdW-DF2": -1.72, "r²SCAN+rVV10": -1.85, "optB88-vdW": -1.73, "RPBE": -1.02}}, "top_above_the_products_eV": {"covered": {"rev-vdW-DF2": 3.59, "r²SCAN+rVV10": 3.88, "optB88-vdW": 3.64, "RPBE": 3.64, "range": "0.29 eV, 8% of their mean size (0.29 eV without RPBE)"}, "clean": {"rev-vdW-DF2": 3.62, "r²SCAN+rVV10": 3.94, "optB88-vdW": 3.64, "RPBE": 3.62}}, "reaction_energy_eV": {"covered": {"rev-vdW-DF2": -3.53, "r²SCAN+rVV10": -3.79, "optB88-vdW": -3.59, "RPBE": -3.55, "range": "0.26 eV, 7% of their mean size (0.26 eV without RPBE)", "signs": "agree"}, "clean": {"rev-vdW-DF2": -3.47, "r²SCAN+rVV10": -3.73, "optB88-vdW": -3.52, "RPBE": -3.5}}, "rise_of_the_top_from_the_clean_face_eV": {"rev-vdW-DF2": 0.04, "r²SCAN+rVV10": 0.05, "optB88-vdW": 0.05, "RPBE": 0.15, "range": "0.11 eV, of values near zero (0.01 eV without RPBE)", "signs": "agree"}, "rates": {"about": "By transition-state theory, at kT/h over the highest in free energy of the top and the two sides, with no tunnelling, diffusion or count of equivalent paths. Where two fragments meet, a constant is per site, and is to be multiplied by both coverages. The adsorbate's atoms vibrate harmonically on a rigid slab, with imaginary modes and those under 50 cm⁻¹ raised to that, which understates the entropy of what is loosely bound. They leave out the layer's own vibrations and the entropy of its arrangements.", "°C": [200, 300, 400], "forward": {"rev-vdW-DF2_zero_point_change_to_the_top_eV": 0.0, "rev-vdW-DF2_prefactor_over_the_top_at_300_°C_per_s": "1.3e+13", "log10_rate_constant_per_s": {"rev-vdW-DF2": [12.3, 12.5, 12.7], "r²SCAN+rVV10": [12.1, 12.3, 12.5], "optB88-vdW": [12.4, 12.6, 12.8], "RPBE": [12.1, 12.3, 12.5], "range": [0.3, 0.3, 0.3], "range_without_RPBE": [0.3, 0.3, 0.3]}}, "backward": {"rev-vdW-DF2_zero_point_change_to_the_top_eV": 0.1, "rev-vdW-DF2_prefactor_over_the_top_at_300_°C_per_s": "1.7e+13", "log10_rate_constant_per_s": {"rev-vdW-DF2": [-26.1, -19.2, -14.4], "r²SCAN+rVV10": [-29.1, -21.7, -16.5], "optB88-vdW": [-26.6, -19.6, -14.7], "RPBE": [-26.6, -19.6, -14.7], "range": [3.0, 2.5, 2.1], "range_without_RPBE": [3.0, 2.5, 2.1]}}, "from_the_gas": {"about": "Of an ideal gas that is trapped at every collision, and then either leaves or takes this step, on 15 sites a nm². It assumes a free way to where the path begins, which may be a ready hole in the layer, so the real chance may be orders of magnitude lower.", "collisions_per_site_and_s_at_10_Pa": [14000.0, 13000.0, 12000.0], "log10_chance_per_collision_if_the_way_in_is_free": {"rev-vdW-DF2": [0.0, 0.0, 0.0], "r²SCAN+rVV10": [0.0, 0.0, 0.0], "optB88-vdW": [0.0, 0.0, 0.0], "RPBE": [0.0, 0.0, 0.0], "range": [0.0, 0.0, 0.0], "range_without_RPBE": [0.0, 0.0, 0.0]}}}, "in_rev-vdW-DF2": {"apart": {"N2H4*": "N to 1 Mo (×2)", "NH2*": "N to 2 Mo"}, "along_the_path": {"before": {"eV_against_the_top_on_the_structures_mesh": 0.0, "parting_N1–N4_Å": 1.47, "bonded": "N to 1 Mo (×2)"}, "top": {"eV_against_the_top_on_the_structures_mesh": 0.0, "parting_N1–N4_Å": 1.47, "bonded": "N to 1 Mo (×2)"}, "after": {"eV_against_the_top_on_the_structures_mesh": -3.41, "parting_N1–N4_Å": 5.3, "bonded": "N to 2 Mo (×2)"}}, "at_the_top": {"bonds_to_the_slab_Å": {"N1–Mo(s)": [2.28], "N4–Mo(s)": [2.3]}, "own_bonds_Å": {"N1–H2": 1.03, "N1–H3": 1.03, "N1–N4": 1.47, "N4–H5": 1.03, "N4–H6": 1.04}, "bader_charge_e": 0.0, "bader_charges_e": {"N1": -0.75, "H2": 0.38, "H3": 0.38, "N4": -0.76, "H5": 0.36, "H6": 0.39}, "work_function_eV": {"the_layer_alone": 3.82, "with_it": 3.21}, "wavenumbers_cm-1": "56 146 163 295 344 449 533 842 1019 1049 1164 1312 1526 1548 3068 3277 3294 3393", "to_the_nearest_spectators_Å": ["H3–H(l) 3.18", "N4–H(l) 3.64"], "structure_Å": "N1 0.00 0.00 2.02; H2 0.39 -0.71 2.65; H3 -0.86 0.38 2.43; N4 1.02 1.04 1.84; H5 1.40 1.36 2.74; H6 0.53 1.84 1.36; Mo(s) -0.17 -0.92 -0.06; Mo(s) 2.27 0.53 -0.02; H(l) -3.90 1.19 1.93; H(l) 2.79 4.22 1.68"}}, "notes": ["Some of the clean face's values are from a cell of another width."], "doubts": ["The barrier to getting through the layer from the gas has no estimate here, and may be what limits this step."], "notes_on_the_results": {"doubts": ["Another path has a saddle in rev-vdW-DF2, at +0.16 eV from this top."]}, "run_times": ["a search for a fragment's layers with the learned potential PET-MAD (207 atoms): 6,317 s on 16 vCPUs (AMD EPYC).", "anneals by molecular dynamics, and relaxations with a learned potential, and not DFT (123 atoms): 147 s on one shared H100.", "relaxations with a learned potential, and not DFT (123 atoms): 2 s on one shared H100.", "rev-vdW-DF2 relaxation of a slab in our DFT code, 4 runs (123 atoms): 201 to 451 s each on 16 vCPUs (AMD EPYC).", "rev-vdW-DF2 single point on a slab in our DFT code, with a search for lower electronic states, 4 runs (123 to 129 atoms): 87 to 1,463 s each on 16 vCPUs (AMD EPYC, Intel Xeon).", "a search for a fragment's poses with the learned potential PET-MAD (105 atoms): 317 s on 16 vCPUs (Intel Xeon).", "a search for a step's saddles with the learned potential PET-MAD, 2 runs (105 to 129 atoms): 922 to 2,302 s each on 16 vCPUs (AMD EPYC, Intel Xeon).", "a search for a fragment's poses among spectators with the learned potential PET-MAD (129 atoms): 392 s on 16 vCPUs (Intel Xeon).", "rev-vdW-DF2 search for a saddle and its ends in our DFT code, with the learned potential PET-MAD choosing the steps (129 atoms): 4,417 s on 16 vCPUs (AMD EPYC).", "r²SCAN+rVV10 single point on a slab in our DFT code, with a search for lower electronic states, 2 runs (123 to 129 atoms): 324 to 450 s each on 16 vCPUs (Intel Xeon).", "optB88-vdW single point on a slab in our DFT code, with a search for lower electronic states, 2 runs (123 to 129 atoms): 144 to 324 s each on 16 vCPUs (Intel Xeon).", "RPBE single point on a slab in our DFT code, with a search for lower electronic states, 2 runs (123 to 129 atoms): 43 to 173 s each on 16 vCPUs (AMD EPYC, Intel Xeon).", "rev-vdW-DF2 force constants of an adsorbate by finite differences in our DFT code (129 atoms): 1,340 s on 16 vCPUs (AMD EPYC)."]}